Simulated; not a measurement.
{"formula": "VMnNiPt", "space_group": "Pmmm", "property": "magnetic moments under pressure", "method": {"name": "r²SCAN, from cells of slightly less and more volume with the shape and atoms relaxed, at 0 K", "program": "dft", "known_error": "In our tests of r²SCAN on three strongly magnetic metals, the net moment's fall with pressure was within 12% of the measured one in two of them, but three times too small in YFe₂, and in 29 crystals whose d ln m/d ln V was 1 or more, another meta-GGA found no magnetic order in half, and typically differed by a factor of two in the rest."}, "notes": ["r²SCAN can give V, Cr or Mn moments that are too large, or that the real metal lacks, and may then make it far too soft. In one test, on ten metals in which a third or more of the atoms were of those elements and had at least 1 μB, three bulk moduli were 24 to 43% below the measured ones, and the rest within 18%.", "The values leave out spin–orbit coupling.", "The remaining notes are on the crystal's structure and ground state.", "r²SCAN can give a metal moments that are too large, or that the real one lacks, and can choose the wrong order."], "structure": {"cell": {"a": 3.73, "b": 3.722, "c": 3.786}, "sites": [["V", "1a", 0, 0, 0], ["Mn", "1f", 0.5, 0.5, 0], ["Ni", "1d", 0.5, 0, 0.5], ["Pt", "1g", 0, 0.5, 0.5]], "relaxed_in": "r²SCAN", "starting_structure": "a calculated one from the Alexandria database"}, "values": {"log_moment_slope_with_log_volume": 1.11, "hydrostatic_bulk_modulus_GPa": 178}, "ground_state": {"method": "r²SCAN", "program": "dft", "energy_above_hull_meV_per_atom": 3, "magnetic_order": "ferrimagnetic"}, "notes_on_the_results": {"notes": ["With 2% less and more volume (steps of 0.02 in ln V), and the shape and atoms relaxed, in the same magnetic order, the pressure changes by +3.74 and −3.39 GPa, which is a bulk modulus of 178 GPa. Each 1% of volume changes a by 0.37%, b by 0.38% and c by 0.25%.", "The integral of the spin density's size, which is 1.60 μB per atom, changes by −2.25% when squeezed and by +2.20% when stretched, so d ln m/d ln V is 1.11. The net moment changes by 0.000 and −0.003 μB per formula unit."]}, "run_times": {"this_property": ["r²SCAN relaxation in a fixed cell, 6 runs (4 atoms, 4,056 k-points, spin-polarised, 1 step): 12 to 47 s each on 16 vCPUs, summing to 2.5 min."]}}